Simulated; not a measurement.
{"formula": "Ca3Si2O6(OH)2·2H2O", "space_group": "Cc", "property": "orbital make-up of the electronic states", "method": {"name": "r²SCAN, with Löwdin's projections of the states", "program": "our DFT code", "known_error": "In our tests on 61 crystals, our DFT code and VASP agreed within 0.05 eV on a centre and 1 point on a share nine times in ten, but another choice of orbitals often changes a share by 10 to 60% of itself, and typically moves a centre by 0.1 eV, or by 0.3 for an early metal's d and 0.7 for a metal's p."}, "notes": ["Our DFT code projects the states on free atoms' orbitals, made orthogonal by Löwdin's method, and our own script averages over energy, so counts and shares are approximate.", "A shell's centre is the mean energy of the middle 80% of its filled states, over all its element's atoms, and its marks are the means around their 10% and 90% points. Its count includes its share of the bonds, so a formally empty shell has one too.", "What a shell has below the lowest energy that is counted, as in the 2s bands of N, O and F, is left out, so its count can be short.", "Energies are from the valence-band top, and states are counted down to −12 eV. A shell may have gaps between its marks, so its centre is a mean and needn't be a level. Weight in a distant band can pull a mark far out, and the centre too.", "The shares of the highest filled and the lowest empty state are means over any states that are degenerate with them. Those within 0.3 eV can differ, since a flatter band nearby can outweigh that state.", "The empty d shell of Ca is projected on for the shares, and not for the counts.", "The d shell of Ca is wide enough to take in part of the neighbours' states, so its weight in the filled states can be too high.", "The remaining notes are on the crystal's structure and ground state.", "The gap in r²SCAN is typically 20 to 30% too narrow, by our tests."], "caution": "Some of these results are doubtful; see the notes after them.", "values": {"filled_shells": {"H 1s": {"electrons_per_atom": 0.4, "centre_eV": -6.72, "lower_mark_eV": -7.4, "upper_mark_eV": -4.1}, "Si 3p": {"electrons_per_atom": 0.9, "centre_eV": -3.51, "lower_mark_eV": -6.0, "upper_mark_eV": -1.8}, "O 2p": {"electrons_per_atom": 5.2, "centre_eV": -2.44, "lower_mark_eV": -6.1, "upper_mark_eV": -0.5}}, "shares_within_0.3_eV_of_the_valence_band_top_percent": {"O 2p": 96, "Ca 3d": 2, "the rest": 1}, "shares_within_0.3_eV_of_the_conduction_band_bottom_percent": {"H 1s": 13, "Ca 3d": 4, "O 2p": 3, "Si 3p": 1, "the rest": 79}, "shares_of_the_highest_filled_state_percent": {"O 2p": 97, "Ca 3d": 1, "the rest": 1}, "shares_of_the_lowest_empty_state_percent": {"H 1s": 12, "Ca 3d": 3, "O 2p": 1, "Si 3p": 1, "the rest": 82}}, "structure": {"cell": {"a": 16.213, "b": 5.627, "c": 11.609, "beta": 126.35}, "sites": [["Ca", "4a", 0, 0.2001, 0], ["Ca", "4a", 0.1189, 0.2193, 0.8214], ["Ca", "4a", 0.1836, 0.2877, 0.5786], ["H", "4a", 0.298, 0.3005, 0.1578], ["H", "4a", 0.3267, 0.367, 0.0539], ["H", "4a", 0.3234, 0.155, 0.5223], ["H", "4a", 0.3497, 0.0225, 0.7887], ["H", "4a", 0.4062, 0.2624, 0.9519], ["H", "4a", 0.4376, 0.1127, 0.0851], ["Si", "4a", 0.2223, 0.2315, 0.2889], ["Si", "4a", 0.4739, 0.1971, 0.7893], ["O", "4a", 0.0346, 0.0599, 0.3691], ["O", "4a", 0.044, 0.477, 0.8939], ["O", "4a", 0.15, 0.0153, 0.1835], ["O", "4a", 0.1625, 0.4804, 0.2271], ["O", "4a", 0.246, 0.1554, 0.4455], ["O", "4a", 0.2678, 0.3592, 0.0575], ["O", "4a", 0.3309, 0.2317, 0.3107], ["O", "4a", 0.3644, 0.1944, 0.7764], ["O", "4a", 0.4367, 0.718, 0.5543], ["O", "4a", 0.4415, 0.1584, 0.6293]], "relaxed_in": "r²SCAN", "starting_structure": "a measured one from the Crystallography Open Database"}, "ground_state": {"method": "r²SCAN", "program": "our DFT code", "energy_above_hull_meV_per_atom": 0, "magnetic_order": "none"}, "notes_on_the_results": {"notes": ["The rest of the states lies in shells that aren't named, such as most elements' outer s, or in no orbital, as between the atoms. At the conduction-band bottom it is so large that the named shells are a poor description. Most metals' empty p shells aren't projected on, so their neighbours' counts and shares take in part of that weight."]}, "run_times": {"this_property": ["Our DFT code, r²SCAN single point with density of states, 2 runs (42 atoms, 5×5×5 k-mesh, 11×11×11 k-mesh for the density of states): 5.4 to 5.8 min each on 16 vCPUs (AMD EPYC).", "Of these, the runs added for the analysis of the shells (methods run: r²SCAN) used 86 vCPU-minutes.", "Of these, the runs added for the analysis of the band edges (methods run: r²SCAN) used 93 vCPU-minutes.", "A calculation may also rest on runs that weren't added for it."]}}